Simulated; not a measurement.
{"formula": "Al2TeSeCl2", "space_group": "Cm", "property": "electric field gradients and quadrupole couplings", "method": {"name": "r²SCAN+rVV10", "program": "dft", "known_error": "In our tests on 74 crystals, 83 quadrupole couplings of various elements lay typically 10% from the measured ones, and within 25% four times in five, though small ones can be far off."}, "notes": ["The gradients are for atoms at rest. Vzz is the tensor's principal value of largest size. A coupling is the size of eQVzz/h, for the isotope's tabulated quadrupole moment Q (Stone, IAEA, INDC(NDS)-0833, 2021). A site's number counts its element's sites in the structure's order.", "Spin–orbit coupling is left out, which can move the gradients at and beside Te. In our tests it moved some heavy elements' by next to nothing, and Bi's in Bi₂Se₃ by over half.", "The remaining notes are on the crystal's structure and ground state.", "The gap in r²SCAN+rVV10 is typically 20 to 30% too narrow, by our tests.", "With spin–orbit coupling a gap in r²SCAN+rVV10 is usually too narrow, so it needn't be nearer the real one than the gap without."], "caution": "Some of these results are doubtful; see the notes after them.", "values": {"sites": {"Al1": {"Vzz_1e21_V_per_m2": -1.76, "asymmetry": 0.08, "isotope": "27Al", "quadrupole_coupling_size_MHz": 6.22, "highest_NQR_line_MHz": 1.86}, "Al2": {"Vzz_1e21_V_per_m2": -1.77, "asymmetry": 0.11, "isotope": "27Al", "quadrupole_coupling_size_MHz": 6.26, "highest_NQR_line_MHz": 1.87}, "Te": {"Vzz_1e21_V_per_m2": -4.2, "asymmetry": 0.87}, "Se": {"Vzz_1e21_V_per_m2": -8.18, "asymmetry": 1.0}, "Cl1": {"Vzz_1e21_V_per_m2": 12.8, "asymmetry": 0.07, "Vzz_axis": "towards a neighbouring Al", "isotope": "35Cl", "quadrupole_coupling_size_MHz": 25.3, "highest_NQR_line_MHz": 12.6}, "Cl2": {"Vzz_1e21_V_per_m2": 12.9, "asymmetry": 0.08, "Vzz_axis": "towards a neighbouring Al", "isotope": "35Cl", "quadrupole_coupling_size_MHz": 25.4, "highest_NQR_line_MHz": 12.7}}}, "structure": {"cell": {"a": 14.483, "b": 3.92, "c": 6.773, "beta": 116.82}, "sites": [["Al", "2a", 0, 0, 0], ["Al", "2a", 0.3566, 0, 0.1197], ["Te", "2a", 0.5608, 0, 0.2866], ["Se", "2a", 0.8121, 0, 0.8742], ["Cl", "2a", 0.0516, 0, 0.7547], ["Cl", "2a", 0.2966, 0, 0.3509]], "relaxed_in": "r²SCAN+rVV10", "starting_structure": "a calculated one from the Open Quantum Materials Database"}, "ground_state": {"method": "r²SCAN+rVV10", "program": "dft", "energy_above_hull_meV_per_atom": 34, "magnetic_order": "none"}, "notes_on_the_results": {"notes": ["By Löwdin's projections, Cl1's p orbital along the axis of Vzz holds 1.68 electrons, and the two across it 1.89 each on average; Cl2's p orbital along the axis of Vzz holds 1.68 electrons, and the two across it 1.89 each on average. These counts move charge from anions to cations, so they compare only between sites with like neighbours, and to about 0.03 electron. In our tests such counts followed large changes of a gradient, but not always those of about 10%.", "Where the asymmetry is near 1, Vzz's sign and axis say little."]}, "run_times": {"this_property": ["r²SCAN+rVV10 single point with electric field gradients (6 atoms, 240 k-points): 37 s on 4 vCPUs (Intel Xeon).", "r²SCAN+rVV10 single point (6 atoms, 240 k-points): 46 s on 4 vCPUs (Intel Xeon).", "Together these used 5.5 vCPU-minutes."]}}